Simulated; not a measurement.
{"property": "core-level binding energies and their shifts (XPS)", "surface": "bare CoSi₂(111), ending in a Si–Co–Si trilayer", "species": "RuO4 (ruthenium tetroxide), after a reaction on the surface. It is split into O3Ru (bonded to the surface's Co and Si) and O (bonded to the surface's Co and Si). Within the adsorbate 1 Ru–O bond opened. Within the slab 2 Si–Si and 1 Co–Si bonds opened.", "structure_from": "r²SCAN+rVV10 in our DFT code relaxed it, after a search with a learned potential. That search was for the whole adsorbate and met this product on the way, so other products may lie lower, and the barrier to it wasn't calculated. In that functional it lies at -8.26 eV from the clean slab and the free adsorbate.", "series": ["Core levels of the products of the adsorption of RuO4 on bare silicides and aluminides, changing the compound"], "slab": "The slab was cut from the bulk crystal, with 3 Si–Co–Si trilayers. The lowest is held at the bulk's places. Here its cell has 54 Si, 27 Co, Ru and 4 O in all, on 1.10 nm², which makes 0.91 of the added species per nm².", "definition": "A binding energy is the energy that takes one electron out of that atom's core shell, with the other electrons relaxed and the nuclei held, as in the main line of an X-ray photoelectron spectrum (XPS). It counts from the Fermi level. For a shift from a gas, the clean face's work function is added. A shift is this line less the other, so that a positive one is a higher binding energy. Its initial-state part is the change in the depth of the shell's Kohn–Sham level without a hole, and its final-state part is the rest, which is negative where the hole is better screened. Satellites, multiplets and vibrations are left out.", "method": "Plane-wave PAW DFT in VASP 6.6.1, in r²SCAN, RPBE and PBEsol, all on that one structure, with a cutoff of 450 eV, real-space projectors, Gaussian smearing of 0.15 eV, a shifted 3×3 mesh, and the Coulomb kernel cut off across the vacuum. The PAW files are Si_GW, Co, Ru and O. Each energy is the difference of two self-consistent total energies, with and without the hole (ΔSCF). The hole is spherical and has no spin, and the rest of the core is frozen. The runs have no spin. The electron goes to the Fermi level. Our own classical correction, for a charge and its mirror image with the calculated dipole, takes out the repulsion of the hole's periodic images. Charges are Bader's, from critic2, and count the hole's own. They're only a rough guide to a shift, since a hole makes its atom's basin swell, and the border between two atoms of one element moves easily. So a species' gain of Bader electrons overstates what the hole draws from the slab, most of all where its atom is bonded to the surface. A bond here is a distance within about 0.4 Å of the sum of two covalent radii.", "scale": "The calculation gives only differences, so each functional is made to match one measured line of each element, which no shift depends on: Ru 3d5/2 at 280 eV from the Fermi level in ruthenium (as given by the X-Ray Data Booklet); O 1s at 539.9 eV in H2O gas (as given by Ozaki et al., 2016); Co 2p3/2 at 778.06 eV from the Fermi level in CoTe₂ (as given by Shelke et al., 2025); Si 2p3/2 at 107.1 eV in SiH4 gas (our estimate from the 107.3 eV that Ozaki et al., 2016 give for Si 2p, which we take for the doublet's centre).", "known_errors": "Our lab check was on faces of metals, clean and with atoms or small molecules. r²SCAN missed 19 measured shifts of the substrate's own top atoms by 0.07 eV on average, or 20% of their mean size (RPBE by 0.06 eV and PBEsol by 0.06 eV), and by 0.1 at most, and had the right sign in 15 of the 15 of 0.2 eV or more. It missed 34 binding energies by 0.20 eV on average, or 0.05% (RPBE by 0.26 eV and PBEsol by 0.27 eV), and by 0.7 at most. In a change of those from one species or surface to another it missed by 0.29 eV, or 23% of the changes' mean size. That met our own marks. It had no case like this one, with such a species on this sort of substrate, so these values' errors may be larger. A transition metal's own line in a compound is less sure: r²SCAN missed 6 measured shifts of Ti, Cr, Fe and Co between gases by 0.45 eV on average, or 18% (HSE06 by 0.30 eV). The scale of Ru and Co is set in a metallic crystal, and carries over to other materials less well. On such scales r²SCAN's binding energies of gases were off from measurements by -0.1 to +0.1 eV for Sn, -1.2 to -0.3 eV for Ti, -1.1 to -0.3 eV for Cr, +0.3 to +0.4 eV for Fe and +0.2 to +0.9 eV for Co (at most 0.3%), and no other element was tested. A distance between such a line and another element's has that error too, and shifts between like compounds should be surer. On the molecules by which we chose the PAW files, r²SCAN's shifts differed on average from those of all-electron PySCF, whose whole core relaxes, by 0.34 eV for Ru (5%; 3 molecules; 0.07 eV in the final-state part alone), 0.03 eV for O (2%; 8 molecules; 0.05 eV in the final-state part alone), 0.04 eV for Co (5%; 2 molecules; 0.17 eV in the final-state part alone) and 0.18 eV for Si (7%; 6 molecules; 0.11 eV in the final-state part alone). In tests on Al, Cu or Ru, a line moved by 0.02 eV on average and 0.07 at most with the holes twice as far apart, at the same coverage (6 holes, in PBEsol); by 0.01 eV on average and 0.02 at most with a finer k-mesh (6 holes, in PBEsol); by 0.04 eV on average and 0.14 at most with a cutoff of 600 eV and exact projectors (6 holes, in r²SCAN). At the top of a tall species the holes' distance moved one by 0.11 eV. No thicker slab of a metal was tested. No shift of a surface species from a free molecule was checked against measurements, and such a one also has the error of the face's vacuum level. The lines are for this coverage, and include the field of the species in the other cells. In three PBEsol tests outside metals, a quarter of the coverage moved a line by 0.14 to 0.37 eV, or 14 to 27% of the species' change to the vacuum level. A line also depends on its structure: bonds 0.02 Å shorter moved one molecule's Hf 4f by 0.22 eV.", "not_calculated": "The lines of 4 further sorts of atom in or beside the species.", "substrate": {"about": "Its own lines are of a hole in a supercell of 81 atoms of the bulk crystal, at the slab's calculated lattice. The scales' crystals have lattices of their own, so even a pure metal's line can differ a little from the one that sets its scale.", "binding_energy_eV": {"Co 2p3/2": {"r²SCAN": 778.54, "RPBE": 778.61, "PBEsol": 778.59}, "Si 2p3/2": {"r²SCAN": 99.39, "RPBE": 99.5, "PBEsol": 99.58}}, "clean_face's_work_function_eV": {"r²SCAN": 5.29, "RPBE": 5.06, "PBEsol": 5.2}, "work_function_with_the_species_in_r²SCAN_eV": 5.64}, "lines": [{"line": "Ru 3d5/2", "atom": "Ru1", "which_is": "Ru in O3Ru, bonded to 3 O, and to Si and 2 Co of the surface", "atoms_like_it_with_itself": 1, "bond_lengths_ang": {"O": [2.01, 2.02, 2.1], "surface Si": [2.36], "surface Co": [2.59, 2.62]}, "height_over_the_clean_face's_outermost_heavy_atom_ang": 0.9, "binding_energy_eV": {"r²SCAN": 279.99, "RPBE": 279.94, "PBEsol": 279.91}, "shifts": [{"from": "free RuO4's Ru bonded to 4 O", "eV": {"r²SCAN": -10.37, "RPBE": -9.88, "PBEsol": -9.73}, "initial-state_part_in_r²SCAN_eV": -5.98, "final-state_part_in_r²SCAN_eV": -4.39}], "in_r²SCAN": {"bader_charge_without_and_with_the_hole_e": [0.38, 0.13], "species'_gain_of_bader_electrons_with_the_hole": 1.11, "correction_for_the_hole's_images_already_included_eV": 0.0}}, {"line": "O 1s", "atom": "O2", "which_is": "O in O3Ru, bonded to Ru, and to Si and Co of the surface", "atoms_like_it_with_itself": 1, "bond_lengths_ang": {"Ru": [2.02], "surface Si": [1.68], "surface Co": [1.9]}, "height_over_the_clean_face's_outermost_heavy_atom_ang": 1.1, "binding_energy_eV": {"r²SCAN": 530.38, "RPBE": 530.45, "PBEsol": 530.66}, "shifts": [{"from": "free RuO4's O bonded to Ru", "eV": {"r²SCAN": -3.65, "RPBE": -3.65, "PBEsol": -3.56}, "initial-state_part_in_r²SCAN_eV": -0.93, "final-state_part_in_r²SCAN_eV": -2.72}], "in_r²SCAN": {"bader_charge_without_and_with_the_hole_e": [-1.24, -0.83], "species'_gain_of_bader_electrons_with_the_hole": 0.69, "correction_for_the_hole's_images_already_included_eV": 0.0}}, {"line": "O 1s", "atom": "O3", "which_is": "O, bonded to 2 Si and Co of the surface", "atoms_like_it_with_itself": 1, "bond_lengths_ang": {"surface Si": [1.68, 1.72], "surface Co": [2.15]}, "height_over_the_clean_face's_outermost_heavy_atom_ang": 1.1, "binding_energy_eV": {"r²SCAN": 530.64, "RPBE": 530.63, "PBEsol": 530.81}, "shifts": [{"from": "free RuO4's O bonded to Ru", "eV": {"r²SCAN": -3.38, "RPBE": -3.47, "PBEsol": -3.4}, "initial-state_part_in_r²SCAN_eV": -1.21, "final-state_part_in_r²SCAN_eV": -2.17}], "in_r²SCAN": {"bader_charge_without_and_with_the_hole_e": [-1.54, -0.96], "species'_gain_of_bader_electrons_with_the_hole": 0.49, "correction_for_the_hole's_images_already_included_eV": 0.0}}, {"line": "O 1s", "atom": "O4", "which_is": "O in O3Ru, bonded to Ru, and to Si of the surface", "atoms_like_it_with_itself": 1, "bond_lengths_ang": {"Ru": [2.1], "surface Si": [1.58]}, "height_over_the_clean_face's_outermost_heavy_atom_ang": 2.1, "binding_energy_eV": {"r²SCAN": 528.89, "RPBE": 528.98, "PBEsol": 529.16}, "shifts": [{"from": "free RuO4's O bonded to Ru", "eV": {"r²SCAN": -5.14, "RPBE": -5.11, "PBEsol": -5.06}, "initial-state_part_in_r²SCAN_eV": -2.87, "final-state_part_in_r²SCAN_eV": -2.27}], "in_r²SCAN": {"bader_charge_without_and_with_the_hole_e": [-1.34, -0.85], "species'_gain_of_bader_electrons_with_the_hole": 0.7, "correction_for_the_hole's_images_already_included_eV": -0.01}}, {"line": "O 1s", "atom": "O5", "which_is": "O in O3Ru, bonded to Ru, and to Si of the surface", "atoms_like_it_with_itself": 1, "bond_lengths_ang": {"Ru": [2.01], "surface Si": [1.62]}, "height_over_the_clean_face's_outermost_heavy_atom_ang": 1.6, "binding_energy_eV": {"r²SCAN": 529.26, "RPBE": 529.35, "PBEsol": 529.53}, "shifts": [{"from": "free RuO4's O bonded to Ru", "eV": {"r²SCAN": -4.77, "RPBE": -4.74, "PBEsol": -4.68}, "initial-state_part_in_r²SCAN_eV": -2.06, "final-state_part_in_r²SCAN_eV": -2.71}], "in_r²SCAN": {"bader_charge_without_and_with_the_hole_e": [-1.25, -0.83], "species'_gain_of_bader_electrons_with_the_hole": 0.69, "correction_for_the_hole's_images_already_included_eV": 0.0}}, {"line": "Co 2p3/2", "atom": "Co6", "which_is": "surface Co bonded to 7 Si, and to O and Ru of the species", "atoms_like_it_with_itself": 1, "bond_lengths_ang": {"Si": "2.27 to 2.58", "species O": [2.15], "species Ru": [2.59]}, "height_over_the_clean_face's_outermost_heavy_atom_ang": -0.7, "binding_energy_eV": {"r²SCAN": 778.08, "RPBE": 778.13, "PBEsol": 778.15}, "shifts": [{"from": "the substrate's own line", "eV": {"r²SCAN": -0.46, "RPBE": -0.47, "PBEsol": -0.44}, "initial-state_part_in_r²SCAN_eV": -0.19, "final-state_part_in_r²SCAN_eV": -0.27}], "in_r²SCAN": {"bader_charge_without_and_with_the_hole_e": [-0.64, -0.42], "correction_for_the_hole's_images_already_included_eV": 0.0}}, {"line": "Si 2p3/2", "atom": "Si7", "which_is": "surface Si bonded to 2 Co, and to 2 O of the species", "atoms_like_it_with_itself": 1, "bond_lengths_ang": {"Co": [2.27, 2.42], "species O": [1.58, 1.72]}, "height_over_the_clean_face's_outermost_heavy_atom_ang": 1.1, "binding_energy_eV": {"r²SCAN": 99.95, "RPBE": 99.98, "PBEsol": 100.06}, "shifts": [{"from": "the substrate's own line", "eV": {"r²SCAN": 0.56, "RPBE": 0.49, "PBEsol": 0.48}, "initial-state_part_in_r²SCAN_eV": 0.1, "final-state_part_in_r²SCAN_eV": 0.46}], "in_r²SCAN": {"bader_charge_without_and_with_the_hole_e": [1.85, 1.53], "correction_for_the_hole's_images_already_included_eV": 0.0}}, {"line": "Si 2p3/2", "atom": "Si8", "which_is": "surface Si bonded to 4 Co and 2 Si, and to Ru of the species", "atoms_like_it_with_itself": 1, "bond_lengths_ang": {"Co": [2.22, 2.27, 2.34, 2.39], "Si": [2.57, 2.62], "species Ru": [2.36]}, "height_over_the_clean_face's_outermost_heavy_atom_ang": -1.5, "binding_energy_eV": {"r²SCAN": 99.6, "RPBE": 99.68, "PBEsol": 99.75}, "shifts": [{"from": "the substrate's own line", "eV": {"r²SCAN": 0.21, "RPBE": 0.18, "PBEsol": 0.17}, "initial-state_part_in_r²SCAN_eV": 0.17, "final-state_part_in_r²SCAN_eV": 0.04}], "in_r²SCAN": {"bader_charge_without_and_with_the_hole_e": [0.72, -0.29], "correction_for_the_hole's_images_already_included_eV": 0.0}}, {"line": "Co 2p3/2", "atom": "Co9", "which_is": "surface Co bonded to 5 Si, and to O of the species", "atoms_like_it_with_itself": 1, "bond_lengths_ang": {"Si": [2.29, 2.32, 2.34, 2.38, 2.39], "species O": [1.9]}, "height_over_the_clean_face's_outermost_heavy_atom_ang": -0.5, "binding_energy_eV": {"r²SCAN": 778.18, "RPBE": 778.24, "PBEsol": 778.25}, "shifts": [{"from": "the substrate's own line", "eV": {"r²SCAN": -0.36, "RPBE": -0.37, "PBEsol": -0.34}, "initial-state_part_in_r²SCAN_eV": -0.07, "final-state_part_in_r²SCAN_eV": -0.29}], "in_r²SCAN": {"bader_charge_without_and_with_the_hole_e": [-0.43, -0.28], "correction_for_the_hole's_images_already_included_eV": 0.0}}], "agreement_of_the_functionals": {"shifts_whose_sign_they_agree_on": 9, "shifts_whose_sign_they_disagree_on": 0, "their_mean_span": "0.13 eV, or 4% of the shifts' mean size"}, "clean_face's_top_atoms'_binding_energies_in_r²SCAN_eV": ["Si bonded to 3 Co and 3 Si, 0.0 Å deep: 98.54", "Co bonded to 7 Si, 0.7 Å deep: 778.24", "Si bonded to 4 Co and 3 Si, 1.4 Å deep: 99.23", "Si bonded to 4 Co, 2.9 Å deep: 99.33"], "structure": {"about": "In Å, with z along the outward normal. The atoms with lines are numbered, and the rest of the species and the slab's nearest atoms follow.", "cell_ang": [[11.259, 0.0, 0.0], [-5.629, 9.75, 0.0], [0.0, 0.0, 20.0]], "atoms": ["Ru1 0.00 0.00 0.00", "O2 -0.91 1.79 0.24", "O3 3.07 -1.08 0.26", "O4 1.50 0.83 1.21", "O5 0.42 -1.83 0.71", "Co6 1.89 -0.90 -1.53", "Si7 2.69 0.60 0.19", "Si8 0.02 0.09 -2.35", "Co9 -0.01 2.27 -1.38", "Si -0.09 -2.36 -0.74", "Si 3.86 -2.09 -0.83", "Si -2.13 1.11 -0.70", "Co -0.04 0.06 -4.58", "Co 3.59 1.96 -1.39", "Si 3.81 -0.05 -2.45", "Si 1.83 3.22 -2.33", "Si 1.86 -1.05 -3.83", "Si -0.08 4.53 -0.87", "Si -1.90 3.31 -2.30", "Co -1.87 -1.03 -1.53", "Si 1.83 -3.14 -2.28", "Si -0.02 2.24 -3.76", "Si -1.91 -1.07 -3.84", "Si -5.64 1.03 -0.88", "Co 5.67 -1.09 -1.67", "Co -3.81 2.19 -1.52", "Co -0.07 -4.39 -1.60"]}, "run_times": ["the ground state of a slab in VASP, in PBEsol and then RPBE and then r²SCAN (86 atoms): 1,785 s on 16 vCPUs (AMD EPYC).", "a core hole of a slab in VASP, in PBEsol and then RPBE and then r²SCAN, 9 runs (86 atoms): 970 to 2,107 s each on 16 vCPUs (AMD EPYC, Intel Xeon)."]}